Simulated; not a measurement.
{"formula": "RbBiAuCl6", "space_group": "C2", "property": "band gap", "method": {"name": "HSE06, without phonons or spin–orbit coupling, but for the values that name the coupling", "program": "dft", "known_error": "We have no test on such magnets, and in our tests on 44 magnetic insulators of 3d metals HSE06 missed the measured gap by 0.7 eV on average."}, "notes": ["Whether the gap is direct is judged in the zone of the magnetic cell, which is twice as large as the crystal's primitive cell and folds its bands.", "That is with the moments along c, and is only an estimate, since a magnet's band edges may be other states in the two methods.", "The remaining notes are on the crystal's structure and ground state.", "r²SCAN+rVV10 can choose the wrong magnetic order, or give one to a crystal that really has none."], "values": {"band_gap_eV": 1.74, "gap_type": "indirect", "least_direct_gap_eV": 1.83, "band_gap_with_spin_orbit_eV": 1.7, "sizes_of_the_largest_moments_within_atomic_spheres_μB": {"Au": 0.48, "Cl": 0.11}}, "structure": {"cell": {"a": 7.408, "b": 11.355, "c": 6.95, "beta": 96.92}, "sites": [["Rb", "2a", 0, 0, 0], ["Bi", "2b", 0, 0.3494, 0.5], ["Au", "2b", 0, 0.6995, 0.5], ["Cl", "4c", 0.1263, 0.5491, 0.7265], ["Cl", "4c", 0.1696, 0.2129, 0.7604], ["Cl", "4c", 0.187, 0.8504, 0.681]], "relaxed_in": "r²SCAN+rVV10", "starting_structure": "a calculated one from the Alexandria database"}, "ground_state": {"method": "r²SCAN+rVV10", "program": "dft", "energy_above_hull_meV_per_atom": 98, "band_gap_eV": 0.79, "band_gap_with_spin_orbit_eV": 0.75, "magnetic_order": "antiferromagnetic"}, "notes_on_the_results": {"notes": ["The gap with spin–orbit coupling is HSE06's, less the 0.04 eV that the coupling takes from the gap in r²SCAN+rVV10 on this structure.", "The coupling changes the ground state's gap by at most a third, and on average narrows its direct gaps by under a third of the least one, so the bands are taken not to be inverted by it."]}, "run_times": {"this_property": ["HSE06 single point with band energies (18 atoms, 18 k-points, bands at 8 k-points, spin-polarised): 86 s on 32 vCPUs (Intel Xeon)."]}}